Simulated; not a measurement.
{"formula": "ZnSiO3", "space_group": "C2/c", "property": "elastic stiffness", "method": {"name": "r²SCAN, from the stresses under strains of about 1% with the atoms relaxed, at 0 K", "program": "dft", "known_error": "In our tests of r²SCAN on semiconductors and insulators without moments, the bulk modulus was typically 6% from the measured one (167 crystals), and the shear modulus 4%, mostly too high (57)."}, "notes": ["The constants are the independent ones, in Voigt's notation, with x along a and y in the plane of a and b.", "The first three moduli are a polycrystal's, as Hill's means of Reuss's and Voigt's bounds, and they give the sound speeds and the Debye temperature. The hydrostatic bulk modulus is a single crystal's, in the limit of zero pressure. The minimum conductivity is Cahill's estimate of what vibrations alone would carry in the same solid fully disordered, at high temperature, and isn't the crystal's.", "An elastically stable crystal can still have unstable vibrations.", "The remaining notes are on the crystal's structure and ground state.", "The measured crystal that matches it was made under high pressure, and may be only metastable at normal pressure.", "The gap in r²SCAN is typically 20 to 30% too narrow, by our tests."], "caution": "Some of these results are doubtful; see the notes after them.", "values": {"bulk_modulus_GPa": 87.0, "shear_modulus_GPa": 51.9, "young_modulus_GPa": 130, "poisson_ratio": 0.25, "elastically_stable": true, "elastic_constants_GPa": {"C11": 126, "C12": 45.0, "C13": 63.7, "C22": 123, "C23": 92.5, "C33": 298, "C44": 67.9, "C55": 51.1, "C66": 48.9, "C15": 31.4, "C25": 26.3, "C35": 22.2, "C46": 14.2}, "density_g_per_cm3": 4.24, "hydrostatic_bulk_modulus_GPa": 68.4, "bulk_modulus_bounds_GPa": [68.4, 106], "shear_modulus_bounds_GPa": [47.2, 56.7], "universal_anisotropy_index": 1.5, "bulk_over_shear_modulus": 1.67, "young_moduli_along_x_y_z_GPa": [96.0, 84.1, 220], "linear_compressibilities_along_x_y_z_per_TPa": [7.33, 7.08, 0.21], "longitudinal_sound_speed_km_per_s": 6.07, "transverse_sound_speed_km_per_s": 3.5, "mean_sound_speed_km_per_s": 3.89, "debye_temperature_K": 519, "minimum_lattice_thermal_conductivity_W_per_m_K": 1.5}, "measured": ["Measured: bulk modulus 75 GPa (clinopyroxene HT-C2/c).", "Measured: bulk modulus 73.9 GPa (single crystal, single-crystal X-ray P-V data to 1.92 GPa).", "Measured on ZnSiO3 (amorphous): density 3.86 g/cm³ (glass).", "Measured on ZnSiO3 (ilmenite, R-3): density 5.253 g/cm³ (X-ray density, powder X-ray diffraction)."], "structure": {"cell": {"a": 9.8, "b": 9.205, "c": 5.294, "beta": 111.73}, "sites": [["Zn", "4e", 0, 0.109, 0.25], ["Zn", "4e", 0, 0.7661, 0.25], ["Si", "8f", 0.1976, 0.4154, 0.2334], ["O", "8f", 0.1207, 0.2606, 0.1253], ["O", "8f", 0.1231, 0.0865, 0.644], ["O", "8f", 0.1448, 0.4735, 0.4737]], "relaxed_in": "r²SCAN", "starting_structure": "a measured one from the Crystallography Open Database"}, "ground_state": {"method": "r²SCAN", "program": "dft", "energy_above_hull_meV_per_atom": 28, "magnetic_order": "none"}, "notes_on_the_results": {"notes": ["The crystal is so anisotropic that its polycrystal's bulk modulus, and what follows from that, is only a rough guide."]}, "run_times": {"this_property": ["r²SCAN relaxation in a fixed cell for the elastic constants, 9 runs (20 atoms, 90 k-points): from 13 s (2 steps) to 99 s (7 steps) on 16 vCPUs, summing to 8.0 min."]}}